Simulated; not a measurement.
{"formula": "CaGe3Cl8", "space_group": "Cm", "property": "Bader charges", "method": {"name": "r²SCAN+rVV10, with Bader's analysis of the density", "program": "our DFT code", "known_error": "In our tests on over 100 crystals, our DFT code's and VASP's mean charges of an element differed by 0.01 e in the median, and by about 0.3 e at most, in perchlorates, where our DFT code's match a calculation with all the electrons."}, "notes": ["Sites are numbered by element in the order of the structure's list, and are given only where an element's atoms differ by 0.05 e or more.", "A Bader charge is not an oxidation state: in a salt it's usually smaller, and in an alloy it also counts how the atoms share the space.", "Our own script averages the atoms' charges, and gives any maximum of the density on a bond between two like atoms of a non-metal or metalloid to those atoms.", "The remaining notes are on the crystal's structure and ground state.", "The gap of a halide in r²SCAN+rVV10 is typically 25 to 35% too narrow, by our tests."], "values": {"mean_charges_e": {"Ca": 1.6, "Ge": 1.19, "Cl": -0.65}, "charges_of_unlike_sites_e": {"Cl1": -0.64, "Cl2": -0.66, "Cl3": -0.57, "Cl4": -0.59, "Cl5": -0.76, "Cl6": -0.59, "Cl7": -0.68, "Cl8": -0.68}, "mean_basin_volumes_Å3": {"Ca": 13.2, "Ge": 18.2, "Cl": 32.2}}, "structure": {"cell": {"a": 16.191, "b": 5.351, "c": 9.127, "beta": 115.84}, "sites": [["Ca", "2a", 0, 0, 0], ["Ge", "2a", 0.1026, 0, 0.5669], ["Ge", "2a", 0.3138, 0, 0.0145], ["Ge", "2a", 0.4376, 0, 0.6219], ["Cl", "2a", 0.1172, 0, 0.3261], ["Cl", "2a", 0.1547, 0, 0.9457], ["Cl", "2a", 0.2667, 0, 0.7083], ["Cl", "2a", 0.3489, 0, 0.3507], ["Cl", "2a", 0.4984, 0, 1.0152], ["Cl", "2a", 0.5865, 0, 0.5942], ["Cl", "2a", 0.8357, 0, 0.0177], ["Cl", "2a", 0.9233, 0, 0.6619]], "relaxed_in": "r²SCAN+rVV10", "starting_structure": "a calculated one from the Alexandria database"}, "ground_state": {"method": "r²SCAN+rVV10", "program": "our DFT code", "energy_above_hull_meV_per_atom": 100, "magnetic_order": "none"}, "notes_on_the_results": {"notes": ["The basins leave out 8% of the cell, where the density is under 0.001 electrons per bohr³."]}, "run_times": {"this_property": ["Our DFT code, r²SCAN+rVV10 single point with Bader charges (12 atoms, 108 k-points): 18 s on 16 vCPUs (Intel Xeon)."]}}